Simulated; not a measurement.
{"formula": "Co2Ni4Cu", "space_group": "R-3m", "property": "magnetocrystalline anisotropy and orbital moments", "method": {"name": "r²SCAN with spin–orbit coupling, in the projected form, by second variation, summed by tetrahedra", "program": "dft", "known_error": "On 20 ferromagnetic metals in our tests, given their measured structures and orders, it had the measured easy direction for 16 and the anisotropy constant within a factor of two for 10, but another order can reverse its sign. r²SCAN has no unique form for spins that can tilt. On 60 random magnets with small cells, in the DFT code but with smearing, older PAW data and coarser k-meshes, the spin–orbit part in its multicollinear form, which we trust less, differed from the projected form's by a median of 21%, and had the other sign for 6. In the projected form, second variation came within 10% of self-consistent runs for 56 of the 58 of those that had both."}, "notes": ["These values belong to the calculated collinear order, which may well not be the real one, and another order would have others.", "The anisotropy field is 2K/M, the magnetic hardness is √(K/μ₀M²), and the bound on the energy product is for a coercivity as large as that field.", "The anisotropy is for 0 K, and includes the dipolar energy. We haven't tested the orbital moments against measurements.", "An element's sites are numbered as they come in the structure.", "The remaining notes are on the crystal's structure and ground state.", "r²SCAN puts the magnetic metals Cr, Fe and Co too low in energy beside many of their compounds, so one that has been made can seem unstable, most of all where that element is among its competing phases.", "r²SCAN can give a metal moments that are too large, or that the real one lacks, and can choose the wrong order."], "caution": "The crystal's structure or ground state is in some doubt; see the notes after the results.", "values": {"anisotropy_constant_MJ_per_m3": 0.73, "anisotropy_energy_meV_per_magnetic_atom": 0.057, "easy_axis": "c", "direction_is_clear_of_the_k_point_error": true, "anisotropy_field_T": 1.8, "magnetic_hardness_parameter": 0.94, "bound_on_the_energy_product_kJ_per_m3": 207, "spin_magnetisation_T": 1.02, "orbital_moments_μB": {"spins along c": {"Co": 0.079, "Ni1": 0.05, "Ni2": 0.047}, "spins along a": {"Co": 0.078, "Ni1": 0.047, "Ni2": 0.045}}}, "structure": {"cell": {"a": 2.463, "c": 42.763}, "sites": [["Co", "6c", 0, 0, 0.4289], ["Ni", "6c", 0, 0, 0.1429], ["Ni", "6c", 0, 0, 0.2846], ["Cu", "3a", 0, 0, 0]], "relaxed_in": "r²SCAN", "starting_structure": "a calculated one from the Alexandria database"}, "ground_state": {"method": "r²SCAN", "program": "dft", "energy_above_hull_meV_per_atom": 31, "magnetic_order": "ferromagnetic", "kind_of_order_is_decided_in_this_method": false}, "notes_on_the_results": {"notes": ["Spin–orbit coupling is added to the collinear state by second variation. In r²SCAN the spin moments within atomic spheres are Co 2.01, Ni1 0.80, Ni2 0.72 μB. The magnetic atoms are taken to be those of Co, Ni1 and Ni2.", "The easy axis is c. Spins at right angles to it, along a, cost 0.057 meV per magnetic atom more, so K = 0.73 MJ/m³, to within about 0.03 from the k-points and how they are summed.", "In meV per magnetic atom, the energy along a less that along c is made of +0.076 from spin–orbit coupling in second variation with smearing, −0.004 from removing the smearing and −0.015 from the dipolar fields between the atoms (without a sample's shape). Half the change in each element's spin–orbit energy is Co +0.032, Ni +0.044, Cu +0.000. That splits what two elements cause together equally between them, and would add up to the first part if second order were exact.", "Orbital moments are means over a site's atoms, projected on orthogonalised (Löwdin) atomic orbitals, in second variation, and positive where parallel to the atom's spin.", "The dipolar part is summed over the spin density of the run without spin–orbit coupling. It leaves out each atom's field on itself, taking an atom to be all the points that lie nearest to it. With touching spheres as the atoms, it would be −0.014 meV per magnetic atom, in place of −0.015.", "In its projected form, r²SCAN sees the spin density only along the direction that is being tested, so a tilt of the spins away from that direction has no exchange field.", "The finest k-mesh has 4,096 points. The directions' energies are summed on it by tetrahedra, which have no smearing but converge more slowly with the k-mesh. The density, the spin and orbital moments and the elements' shares have a Gaussian smearing of 0.1 eV. The PAW data and the cutoff, of 561 eV, are the defaults of the DFT code.", "The remaining notes are on the crystal's structure and ground state.", "The magnetic order is undecided, since the lowest states are too close to rank with confidence."]}, "run_times": {"this_property": ["r²SCAN single point (7 atoms, 512 k-points, spin-polarised): 17 s on 4 vCPUs (Intel Xeon).", "NumPy and SciPy, dipolar sum over the spin density: 3 s on 4 vCPUs (Intel Xeon).", "r²SCAN single point with force-theorem magnetic anisotropy, continued from the converged state, 2 runs (7 atoms, 512 k-points, spin-polarised): 40 s and 2.0 min (4,096-point k-mesh for the non-self-consistent bands) on 4 vCPUs (Intel Xeon).", "Together these used 12 vCPU-minutes."]}}